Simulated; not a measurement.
{"formula": "LiFeF4", "space_group": "C2/c", "property": "band gap and magnetic moments under pressure", "method": {"name": "r²SCAN+U (U = 2.5 eV on Fe), from cells of slightly less and more volume with the shape and atoms relaxed, at 0 K", "program": "dft", "known_error": "In our tests of r²SCAN on nine mostly stiff crystals without moments, the gap's dE/d ln V was on average 1.0 eV from the measured one and its dE/dP 7 meV per GPa, though a soft crystal's error per GPa can be many times that, and those tests say nothing of a magnet's slopes."}, "notes": ["The remaining notes are on the crystal's structure and ground state.", "In our tests on five chlorides and bromides, the gap in r²SCAN with a U was up to 1.5 eV too narrow. We have tested no fluoride, whose gap may be several eV too narrow.", "r²SCAN+U can choose the wrong magnetic order, or give one to a crystal that really has none."], "caution": "Some of these results are doubtful; see the notes after them.", "values": {"gap_slope_with_pressure_meV_per_GPa": -13.9, "gap_slope_with_log_volume_eV": 0.51, "least_direct_gap_slope_with_log_volume_eV": 0.51, "log_moment_slope_with_log_volume": -0.01, "hydrostatic_bulk_modulus_GPa": 36.9}, "structure": {"cell": {"a": 11.72, "b": 5.099, "c": 5.41, "beta": 91.77}, "sites": [["Li", "4e", 0, 0.5042, 0.25], ["Fe", "4c", 0.25, 0.25, 0], ["F", "8f", 0.0946, 0.3662, 0.0086], ["F", "8f", 0.2119, 0.0519, 0.7019]], "relaxed_in": "r²SCAN+U (U = 2.5 eV on Fe)", "starting_structure": "a calculated one from the Alexandria database"}, "ground_state": {"method": "r²SCAN+U", "program": "dft", "energy_above_hull_meV_per_atom": 15, "band_gap_eV": 3.97, "magnetic_order": "antiferromagnetic"}, "notes_on_the_results": {"notes": ["With 2% less and more volume (steps of 0.02 in ln V), and the shape and atoms relaxed, in the same magnetic order, the pressure changes by +0.79 and −0.69 GPa, which is a bulk modulus of 36.9 GPa. Each 1% of volume changes a by 0.15%, b by 0.57% and c by 0.27%, and the angles too.", "The r²SCAN+U gap changes by −11 meV when squeezed and by +10 meV when stretched, so dE/d ln V is 0.51 eV and dE/dP is −13.9 meV per GPa.", "The gap stays direct, so the least direct gap has nearly the same slope.", "The integral of the spin density's size, which is 0.79 μB per atom, changes by +0.02% when squeezed and by −0.02% when stretched, so d ln m/d ln V is −0.01.", "A slope of under 1 eV in the volume is within the method's error, so even its sign is unsure.", "The remaining notes are on the crystal's structure and ground state.", "The crystal lies 15 meV per atom above another structure of this formula, one from our own calculations in space group Pbcn."]}, "run_times": {"this_property": ["r²SCAN+U relaxation in a fixed cell, 9 runs (24 atoms, 120 k-points, spin-polarised): from 37 s (3 steps) to 4.8 min (5 steps) on 16 vCPUs (Intel Xeon), summing to 13 min.", "r²SCAN+U single point with band energies, 3 runs (24 atoms, 120 k-points, spin-polarised): from 38 s (bands at 41 k-points) to 41 s (bands at 40 k-points) on 16 vCPUs (Intel Xeon), summing to 2.0 min.", "Together these used 4.1 vCPU-hours."]}}